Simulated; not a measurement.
{"formula": "ScNbRh6", "space_group": "Fm-3m", "property": "relaxed structure and formation energy", "method": {"name": "r²SCAN", "program": "dft", "known_error": "On alloys and other crystals with few anions or none in our tests, it missed measured formation enthalpies by 0.05 eV per atom and volumes by 1.5% on average. Its competing phases and elements may have used any of our builds. Put on one zero, their energies agreed within 0.13 meV per atom in nine of ten, but about one magnetic run in fifty ended in another state."}, "notes": ["A learned potential took the relaxation's first steps, and DFT finished it. No distortion of lower symmetry was looked for, except any that an order of spins or orbitals brings, so the crystal may be unstable against one.", "The hull is built from a list of measured and predicted phases of these elements, in the same method. Most of those were relaxed by a learned potential and then loosely by DFT, which in a few left the potential's cell as it was.", "In our tests the cohesive energies of 22 transition metals missed by 0.4 eV per atom on average, and a compound carries its elements' errors in proportion.", "The states at the Fermi level are averaged over about 0.1 eV.", "The formation energy is relative to hcp Sc (ferromagnetic in r²SCAN, unlike the real metal; the moments lower that metal by about 40 meV per Sc atom), bcc Nb and fcc Rh.", "Our list of phases has no other structure of this formula, so none was compared."], "structure": {"cell": {"a": 7.756}, "sites": [["Sc", "4a", 0, 0, 0], ["Nb", "4b", 0.5, 0.5, 0.5], ["Rh", "24d", 0, 0.25, 0.25]], "relaxed_in": "r²SCAN", "before_relaxation": {"source": "a guess, made by putting other elements into another crystal's structure, and relaxing or resizing it with learned potentials", "space_group": "Fm-3m", "cell": {"a": 7.76}, "sites": [["Sc", "4a", 0, 0, 0], ["Nb", "4b", 0.5, 0.5, 0.5], ["Rh", "24d", 0, 0.25, 0.25]]}}, "values": {"formation_energy_eV_per_atom": -0.623, "energy_above_hull_meV_per_atom": 0, "cohesive_energy_eV_per_atom": 6.01, "band_gap_eV": 0.0, "states_at_fermi_level_per_eV_per_atom": 0.6, "unenhanced_sommerfeld_coefficient_mJ_per_K2_per_mol_of_atoms": 1.42, "density_g_per_cm3": 10.75, "volume_Å3_per_atom": 14.58, "magnetic_order": "none", "dimensions_of_bonding": 3, "is_polar": false, "nearest_neighbours_Å": {"Nb–Rh": 2.74, "Sc–Rh": 2.74}, "neighbours": {"Sc": "12 Rh at 2.74 Å [cuboctahedron]", "Nb": "12 Rh at 2.74 Å [cuboctahedron]", "Rh": "2 Sc at 2.74 Å, 8 Rh at 2.74 Å and 2 Nb at 2.74 Å [cuboctahedron]"}, "shortest_distances_of_other_pairs_Å": {"Sc–Nb": 3.88}, "lowest_mixture_of_other_formulas": [{"formula": "NbRh3", "space_group": "P6_3/mmc", "share_of_atoms": 0.5, "formation_energy_eV_per_atom": -0.582, "structure_is_from": "the Materials Project"}, {"formula": "ScRh3", "space_group": "Pm-3m", "share_of_atoms": 0.5, "formation_energy_eV_per_atom": -0.646, "structure_is_from": "the Materials Project"}], "energy_above_that_mixture_meV_per_atom": -9}, "notes_on_the_results": {"notes": ["The relaxed crystal is itself among the listed phases, one built by analogy with a form of ScRh₆Ir.", "No lower state came from starting with parallel spins."]}, "run_times": {"relaxation_and_ground_state": ["The learned potential PET-MAD, first guess at the structure, which DFT may not use (8 atoms): 10 s on 4 vCPUs (AMD EPYC).", "r²SCAN single point, 5 runs (8 atoms): from 6 s (7×7×7 k-mesh, light settings) to 8 s (7×7×7 k-mesh, spin-polarised, light settings) on 4 vCPUs (AMD EPYC), summing to 37 s.", "r²SCAN relaxation (8 atoms, 7×7×7 k-mesh, 4 steps): 12 s on 4 vCPUs (AMD EPYC).", "r²SCAN single point with band energies (8 atoms, 7×7×7 k-mesh, bands at 72 k-points): 11 s on 4 vCPUs (AMD EPYC).", "Together these used 4.7 vCPU-minutes."]}}